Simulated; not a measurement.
{"property": "binding of a point defect to a dislocation", "host": "SiC", "host_structure": "zinc-blende", "dislocation": "Lomer edge dislocation", "burgers_vector": "1/2⟨110⟩, 3.08 Å long", "line": "⟨110⟩", "glide_plane": "{001}", "core": "C core", "form": "5/7 ring (rings as seen along the line)", "defect": "Ge in place of Si", "series": ["Substitutes for Si, and its vacancy, at the Lomer edge dislocation (C core) in 3C-SiC, by defect", "Ge in place of Si at the dislocations of 3C-SiC, by dislocation"], "definition": "The defect's energy in the perfect crystal less that at its best place found at the core, each over the same cell without it, so that a positive value means attraction. The defect is defined by the atoms added and removed, and may take any shape. The main value has the Fermi level at the middle of each method's own gap, and on each side the charge that HSE06 makes stable there, among those found. The cores' own bands keep their filling.", "cell": "A periodic cell of 560 atoms, 12.3 Å long along the line, has two straight dislocations of opposite sign. Each lies 15 Å from the nearest other, and the cell was strained to cancel its mean stress, except along the line. The two cores are chemically unlike. One dislocation takes the defect.", "method": "Plane-wave PAW DFT in our DFT code, at 0 K, with no vibrations or spin–orbit coupling. Every run has a cutoff of 330 eV (the middle of its fade, and below the program's default for many elements) and Gaussian smearing of 0.01 eV. r²SCAN relaxed the structures, at its own lattice. The values in HSE06 and a dielectric-dependent r²SCAN hybrid (15.3% exact exchange, which is 1/ε∞ in r²SCAN) are single points on those. Each supercell's energy follows our DFT code's search for lower electronic states, magnetic ones included. The reference is a perfect supercell of 576 atoms with the same length along the line. Forces are under 0.02 eV/Å, at the k-point (¼, ¼, ¼). Charged cells have Kumagai and Oba's correction, with r²SCAN's static permittivity (a mean of 9.8), and the two cells are aligned by the potential at the atoms farthest from the cores. A charge counts only where our own test finds its carriers bound to the defect, and not spread through the cell or along a core. A carrier that only a hybrid's own relaxation would trap is missed.", "search": "At the core the learned potential PET-MAD made 55 relaxations, from unlike sites and from random leaps. At each charge of the main search another learned potential relaxed 33 starts. DFT relaxed 14 structures: the lowest of those and some sites picked for their strain or bonding, and at other charges its own lowest and some with a bond opened. The perfect crystal was searched likewise, with 3 in DFT.", "known_errors": "This kind of calculation missed its small check against measurements. In Si, r²SCAN binds neutral O 44% and neutral B 90% more strongly than measured, and neutral Au 53% more weakly, though measurements average over sites. A weaker check of sites, mostly against images of nitride alloys, passed with 9 of 10: in eight cases in GaN, AlN and diamond (four from one experiment) r²SCAN puts the solute on the observed side of the core, as its size alone would, and in GaN it picks the dislocation that gathers more Al, but not the one that gathers more Mg. Binding energies in other hosts, and the charge levels, are unchecked. In 15 repeats, a cell with 1.8 times the atoms changed r²SCAN's binding by 0.025 eV (3%) on average, and by up to 0.08 eV (20%) for a charged dopant in GaAs. In 5, a longer line changed it by 0.016 eV (1%) on average. In 29 random cases, two searches from different seeds, one twice as wide and neither with exchanges of atoms, gave main values within 0.05 eV in 25. For a vacancy and an interstitial in SiC they differed by 0.6 and 0.7 eV (19 and 66%). In 6 cases the energy at some charge differed by over 0.1 eV, so the other charges and the levels are less sure. On 67 bindings in 14 semiconductors, r²SCAN in VASP differed by 0.024 eV (2%) on average, and at most by 0.18 eV (43%), for Cu in InP. That leaves out five in which VASP ended in another spin state, and those in which it gave no value. In 58 tests of r²SCAN, PBEsol and RPBE on small cells, these settings gave forces within 0.5% of those at 600 eV with the default cores.", "doubts": ["Some of these results are doubtful; see the notes after them."], "charge": {"at_the_core": 0, "in_the_perfect_crystal": 0}, "binding_energy_eV": {"r²SCAN": 0.6, "HSE06": 0.6, "dielectric-dependent r²SCAN hybrid": 0.6}, "agreement": "All find attraction. They span 0.00 eV, or 0% of their mean size.", "by_charge": {"+2": {"r²SCAN at the core": "leaves holes in a band", "r²SCAN in the perfect crystal": "leaves holes in a band"}, "0": {"r²SCAN at the core": "4 C at 2.01–2.14 Å, 0.0 μB", "r²SCAN in the perfect crystal": "4 C at 1.96 Å, 0.0 μB", "binding_eV": {"r²SCAN": 0.6, "HSE06": 0.6}}, "−2": {"r²SCAN at the core": "leaves electrons in a band", "r²SCAN in the perfect crystal": "leaves electrons in a band"}}, "charge_levels": {"about": "Transitions between the charges that count, in eV above the perfect crystal's valence edge, so with no shallow, hydrogen-like ones. HSE06 has only the charges that r²SCAN makes stable in or near its gap, at the core or in the crystal. The core's are given only within the window in which the clean core stays neutral, as judged by the clean array's bands and by opening a bond to trap two carriers.", "r²SCAN": {"crystal's_gap": 1.72, "in_the_perfect_crystal": "none found", "window": [0.34, 1.66], "at_the_core": "none found", "binding_eV_with_the_Fermi_level_at_the_window's_ends": [0.6, 0.6]}, "HSE06": {"crystal's_gap": 2.23, "in_the_perfect_crystal": "none found", "window": [0.34, 2.18], "at_the_core": "none found", "binding_eV_with_the_Fermi_level_at_the_window's_ends": [0.6, 0.6]}}, "by_place": {"about": "r²SCAN's binding at each unlike place that it relaxed, with the charge 0 there and in the perfect crystal. ", "columns": ["x from the core's middle (Å)", "y", "the clean site's volume (% over the crystal's)", "nearest atoms", "binding (eV)"], "rows": [[0.0, -3.1, 19.8, "4 C at 2.01–2.14 Å", 0.6], [2.0, -1.0, 8.5, "4 C at 1.93–2.14 Å", 0.26], [5.2, -1.1, 3.1, "4 C at 1.92–2.08 Å", 0.13], [7.6, 5.5, 0.0, "4 C at 1.93–1.98 Å", 0.0, "between the dislocations"], [1.3, 1.4, -6.4, "4 C at 1.87–1.98 Å", -0.24], [0.0, 3.7, -10.2, "4 C at 1.88–1.89 Å", -0.5]]}, "structures_in_r²SCAN": {"about": "Of the main states. Atoms are given in Å from the guest, with z along the line, and at the core y normal to {001}. The crystal's nearest neighbours are 1.89 Å apart. A Löwdin charge depends on its basis, and suits only a comparison of the two places.", "clean_core": {"period_ang": 3.08, "in_6.16_ang_of_line": {"rings_of_3_4_5_or_7_atoms": {"5": 4, "7": 4}, "atoms_without_their_four_usual_neighbours": {"C bonded to 1 C and 3 Si": 4}}, "shortest_and_longest_bonds_ang": {"Si–C": [1.79, 2.07], "C–C": [1.64, 1.64]}, "least_and_greatest_bond_angle_deg": [92, 129]}, "at_the_core": {"ang_from_the_core's_middle": 3.1, "side": "away from the extra half-plane (stretched)", "clean_site's_Voronoi_volume_percent_over_the_crystal's": 19.8, "clean_site's_neighbours": {"C": 4}, "electron's_potential_energy_at_the_clean_site_over_the_far_atoms'_eV": -0.91, "nearest_atoms": "4 C at 2.01–2.14 Å", "ang_off_its_site": 0.03, "host_atoms_that_moved_over_0.3_bonds": 0, "Lowdin_charge_e": 0.81, "moment_added_to_the_cell_muB": 0.0, "atoms": ["Ge 0.00 0.00 0.00", "C 0.00 -1.22 1.59", "C 0.00 -1.22 -1.59", "C -1.85 1.07 0.00", "C 1.85 1.07 0.00", "Si 0.00 -0.04 -3.09", "Si 0.00 -0.04 3.09", "Si -1.58 -2.38 1.55", "Si -1.58 -2.38 -1.55", "Si 1.58 -2.38 1.55", "Si 1.58 -2.38 -1.55", "Si 3.31 -0.16 0.00", "Si -3.31 -0.16 0.00", "Si -2.01 2.16 1.55", "Si 2.01 2.16 1.55", "Si -2.02 2.16 -1.55", "Si 2.02 2.16 -1.55"]}, "in_the_perfect_crystal": {"nearest_atoms": "4 C at 1.96 Å", "ang_off_its_site": 0.0, "host_atoms_that_moved_over_0.3_bonds": 0, "Lowdin_charge_e": 0.88, "moment_added_to_the_cell_muB": 0.0, "relaxation_volume_from_the_cell's_pressure_ang3": 3.0, "atoms": ["Ge 0.00 0.00 0.00", "C 0.92 -0.65 1.60", "C 0.92 -0.65 -1.60", "C -1.84 -0.65 0.00", "C 0.00 1.96 0.00", "Si 0.00 0.00 3.09", "Si 0.00 0.00 -3.09", "Si 1.79 2.53 0.00", "Si -1.79 -2.53 0.00", "Si 0.90 -2.53 1.55", "Si 2.68 0.00 1.55", "Si -0.89 2.53 1.55", "Si -2.68 0.00 1.55", "Si -0.89 2.53 -1.55", "Si 2.68 0.00 -1.55", "Si -2.68 0.00 -1.55", "Si 0.90 -2.53 -1.55"]}}, "notes_on_the_results": {"doubts": ["So whatever happens over about 5 Å from a core may owe more to the cell than to a lone dislocation."]}, "run_times": ["r²SCAN relaxation of the host alone in the dipole's cell, with a search for lower electronic states, in our DFT code (560 atoms): 261 s on 16 vCPUs (AMD EPYC).", "a search of a defect's sites and shapes, with the learned potential PET-MAD, 2 runs (560 to 576 atoms): 206 to 233 s each on 16 vCPUs (AMD EPYC, Intel Xeon).", "r²SCAN relaxation of the defect in the dipole's cell, with a search for lower electronic states, in our DFT code, 14 runs (560 atoms): 17 to 49 s each on one H100.", "relaxations with a learned potential, and not DFT, 6 runs (560 to 576 atoms): 5 to 7 s each on one shared H100.", "HSE06 single point of the defect in the dipole's cell, with a search for lower electronic states, in our DFT code (560 atoms): 29 s on one H100.", "HSE06 single point of the host alone in the dipole's cell, with a search for lower electronic states, in our DFT code (560 atoms): 32 s on one H100.", "r²SCAN relaxation of carriers that the clean core traps, in the dipole's cell, with a search for lower electronic states, in our DFT code, 2 runs (560 atoms): 290 to 336 s each on 16 vCPUs (AMD EPYC).", "dielectric-dependent r²SCAN hybrid single point of the defect in the dipole's cell, with a search for lower electronic states, in our DFT code (560 atoms): 39 s on one H100.", "dielectric-dependent r²SCAN hybrid single point of the host alone in the dipole's cell, with a search for lower electronic states, in our DFT code (560 atoms): 39 s on one H200.", "r²SCAN relaxation of the host alone in the perfect supercell, with a search for lower electronic states, in our DFT code (576 atoms): 245 s on 16 vCPUs (AMD EPYC).", "r²SCAN relaxation of the defect in the perfect supercell, with a search for lower electronic states, in our DFT code, 3 runs (576 atoms): 18 to 27 s each on one H100.", "HSE06 single point of the defect in the perfect supercell, with a search for lower electronic states, in our DFT code (576 atoms): 30 s on one H100.", "HSE06 single point of the host alone in the perfect supercell, with a search for lower electronic states, in our DFT code (576 atoms): 29 s on one H200.", "dielectric-dependent r²SCAN hybrid single point of the defect in the perfect supercell, with a search for lower electronic states, in our DFT code (576 atoms): 40 s on one H100.", "dielectric-dependent r²SCAN hybrid single point of the host alone in the perfect supercell, with a search for lower electronic states, in our DFT code (576 atoms): 36 s on one H200."]}